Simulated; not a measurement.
{"formula": "HfCu2Al5", "space_group": "I4/mmm", "property": "electric field gradients and quadrupole couplings", "method": {"name": "r²SCAN", "program": "dft", "known_error": "In our tests on 74 crystals, 83 quadrupole couplings of various elements lay typically 10% from the measured ones, and within 25% four times in five, though small ones can be far off."}, "notes": ["The gradients are for atoms at rest. Vzz is the tensor's principal value of largest size. A coupling is the size of eQVzz/h, for the isotope's tabulated quadrupole moment Q (Stone, IAEA, INDC(NDS)-0833, 2021). A site's number counts its element's sites in the structure's order.", "Spin–orbit coupling is left out, which can move the gradients at and beside Hf. In our tests it moved some heavy elements' by next to nothing, and Bi's in Bi₂Se₃ by over half."], "caution": "Some of these results are doubtful; see the notes after them.", "values": {"sites": {"Hf": {"Vzz_1e21_V_per_m2": -1.35, "asymmetry": 0.0, "isotope": "177Hf", "quadrupole_coupling_size_MHz": 110, "highest_NQR_line_MHz": 23.6}, "Cu": {"Vzz_1e21_V_per_m2": 0.95, "asymmetry": 0.0, "Vzz_axis": "along c", "isotope": "63Cu", "quadrupole_coupling_size_MHz": 5.06, "highest_NQR_line_MHz": 2.53}, "Al1": {"Vzz_1e21_V_per_m2": 3.25, "asymmetry": 0.0, "isotope": "27Al", "quadrupole_coupling_size_MHz": 11.5, "highest_NQR_line_MHz": 3.45}, "Al2": {"Vzz_1e21_V_per_m2": 1.15, "asymmetry": 0.35, "isotope": "27Al", "quadrupole_coupling_size_MHz": 4.09, "highest_NQR_line_MHz": 1.2}}}, "structure": {"cell": {"a": 4.051, "c": 14.484}, "sites": [["Hf", "2a", 0, 0, 0], ["Cu", "4e", 0, 0, 0.2448], ["Al", "2b", 0, 0, 0.5], ["Al", "8g", 0, 0.5, 0.1429]], "relaxed_in": "r²SCAN", "starting_structure": "a calculated one, made by putting other elements into a structure from the Materials Project or the Crystallography Open Database and relaxing it with the learned potential PET-OMat"}, "ground_state": {"method": "r²SCAN", "program": "dft", "energy_above_hull_meV_per_atom": 24, "magnetic_order": "none"}, "notes_on_the_results": {"notes": ["By Löwdin's projections, Cu's d orbitals hold 9.70 electrons, and dxy + dx²−y² − (dxz + dyz)/2 − dz² is +0.01, with z along the axis of Vzz. These counts move charge from anions to cations, so they compare only between sites with like neighbours, and to about 0.03 electron. A positive imbalance makes Vzz more positive, but uneven p orbitals, which aren't counted, often outweigh it.", "At Hf, Al1 and Al2, a coarser mesh of k-points may change the gradient by up to a quarter, or by 0.04 × 10²¹ V/m² where it is small."]}, "run_times": {"this_property": ["r²SCAN single point with electric field gradients (8 atoms, 3,200 k-points): 11 s on 16 vCPUs (AMD EPYC).", "r²SCAN single point with electric field gradients (8 atoms, 1,728 k-points): 25 s on 4 vCPUs (AMD EPYC).", "r²SCAN single point (8 atoms, 800 k-points): 15 s on 4 vCPUs (AMD EPYC).", "Together these used 5.6 vCPU-minutes."]}}